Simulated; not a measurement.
{"formula": "Sr2CoO4", "space_group": "Cmce", "property": "magnetic ordering temperature, exchange couplings and magnons", "method": {"name": "r²SCAN+U (U = 2.3 eV on Co) fit to collinear orders' energies, with a classical Monte Carlo", "program": "The DFT code and UppASD 6.0.2", "known_error": "On oxides and fluorides with a U it was mostly too low, and came within a quarter of the measured ordering temperature for 7 of 9 in our first test but only 1 of 11 in a second, where it gave 0.1 to 2 times the measured one, and it was far too high for a ferromagnetic iodide."}, "notes": ["These values belong to the calculated collinear order, which may well not be the real one, and another order would have others.", "The couplings are from the energies of collinear orders, with the relaxed crystal held. 14 runs were made, in cells of up to 56 atoms. The k-meshes have 32 to 60 points.", "The model leaves out anisotropy, which can hold a collinear order against a small gain.", "The Curie–Weiss temperature is much rougher than an ordering temperature, and can have the wrong sign where couplings compete.", "A coupling's neighbours are the number of such pairs that an atom of its first site has, on average.", "With the same couplings, quantum spins S would have mean-field and Curie–Weiss temperatures (S + 1)/S times as large as these classical ones.", "With a U the couplings and magnons may still be too strong. Classical spins order too low, which can hide that in the temperature.", "The remaining notes are on the crystal's structure and ground state.", "In our tests on oxides, the gap in r²SCAN with a U missed measured ones by 0.5 eV on average, and was about as often too wide as too narrow.", "r²SCAN+U can choose the wrong magnetic order, or give one to a crystal that really has none."], "caution": "Some of these results are doubtful; see the notes after them.", "structure": {"cell": {"a": 12.538, "b": 5.415, "c": 5.415}, "sites": [["Sr", "8d", 0.3552, 0, 0], ["Co", "4a", 0, 0, 0], ["O", "8d", 0.1585, 0, 0], ["O", "8f", 0, 0.2301, 0.2301]], "relaxed_in": "r²SCAN+U (U = 2.3 eV on Co)", "starting_structure": "a calculated one from the Alexandria database"}, "values": {"curie_temperature_K": null, "mean_field_temperature_K": null, "curie_weiss_temperature_K": 287, "model_keeps_the_order": false, "magnon_bandwidth_meV": null, "mean_spins_with_what_they_induce_μB": {"Co": 3.0}, "chief_couplings": [{"pair": "Co–Co", "distance_Å": 3.83, "neighbours": 4, "J_meV": 28.1}, {"pair": "Co–Co", "distance_Å": 5.42, "neighbours": 4, "J_meV": 1.0}, {"pair": "Co–Co", "distance_Å": 7.66, "neighbours": 2, "J_meV": -21.1}]}, "ground_state": {"method": "r²SCAN+U", "program": "dft", "energy_above_hull_meV_per_atom": 0, "magnetic_order": "ferromagnetic", "kind_of_order_is_decided_in_this_method": false}, "notes_on_the_results": {"notes": ["They are fitted to E = −Σ J e·e over pairs of unit vectors, so a positive J favours parallel spins. There are 7 couplings, out to 7.7 Å, which take in those of longer bonds. Of the couplings, 3 are too small to tell from none, and taken as none. The fit has no separate term for one bond within that reach, at 7.66 Å, so its coupling is either missing or taken in by others. The fit misses the energies by 0.48 meV per spin, where those energies span 110 meV per spin.", "All of one atom's couplings add up to: Co +74.2 meV.", "Cooled in UppASD, the model ends in a spiral or canted state, 3.6 meV per spin below this order. That gain is 8.9% of the cooled state's energy. In that state the Co–Co pairs at 3.83 Å that are parallel in this order have a mean cosine of +0.70, and the Co–Co pairs at 7.66 Å that are parallel in this order have a mean cosine of −0.02.", "In a classical Monte Carlo (UppASD) the cooled state orders at 26 K, against 315 K in mean field. Since that state isn't the collinear order that was calculated, neither of its temperatures is given as a value. In one direction its order has next to no stiffness, since its layers or chains are hardly coupled or since couplings cancel, and a lone layer or chain of such spins never quite orders. So the Monte Carlo's figure is only an estimate: the temperature at which the order spreads across the finite sample that was simulated, or across one of its layers. Whether and where the real crystal orders would depend on its anisotropy and on quantum fluctuations, which are left out.", "The remaining notes are on the crystal's structure and ground state.", "The crystal's relaxation began in space group P-1 with 28 atoms in the primitive cell, and ended within 0.03 Å of the higher symmetry of space group Cmce.", "The magnetic order is undecided, since the lowest states are too close to rank with confidence."]}, "run_times": {"this_property": ["r²SCAN+U single point, 14 runs (spin-polarised): from 18 s (28 atoms, 60 k-points) to 54 s (56 atoms, 32 k-points) on 16 vCPUs (AMD EPYC), summing to 7.9 min.", "UppASD, classical Heisenberg Monte Carlo temperature scan with the model's ground state (4 spins and 20 couplings per cell, supercells of some thousands of spins): 4.0 min on 16 vCPUs (AMD EPYC).", "Together these used 3.2 vCPU-hours."]}}